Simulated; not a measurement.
{"formula": "FeNiP4", "space_group": "P2/m", "property": "orbital make-up of the electronic states", "method": {"name": "r²SCAN, with Löwdin's projections of the states", "program": "our DFT code", "known_error": "In our tests on 61 crystals, our DFT code and VASP agreed within 0.05 eV on a centre and 1 point on a share nine times in ten, but another choice of orbitals often changes a share by 10 to 60% of itself, and typically moves a centre by 0.1 eV, or by 0.3 for an early metal's d and 0.7 for a metal's p."}, "notes": ["Our DFT code projects the states on free atoms' orbitals, made orthogonal by Löwdin's method, and our own script averages over energy, so counts and shares are approximate.", "A shell's centre is the mean energy of the middle 80% of its filled states, over all its element's atoms, and its marks are the means around their 10% and 90% points. Its count includes its share of the bonds, so a formally empty shell has one too.", "Energies are from the Fermi level, and states are counted down to −12 eV, or −17 for P 3p. A shell may have gaps between its marks, so its centre is a mean and needn't be a level. Weight in a distant band can pull a mark far out, and the centre too.", "Densities of states are of both spins, and are converged to about 5%, except beside narrow peaks and in dips. Those at the Fermi level are averaged over about 0.1 eV, so beside a steep edge they take in its tail.", "The rest of the states lies in shells that aren't named, such as most elements' outer s, or in no orbital, as between the atoms. Most metals' empty p shells aren't projected on, so their neighbours' counts and shares take in part of that weight.", "The remaining notes are on the crystal's structure and ground state.", "r²SCAN puts the magnetic metals Cr, Fe and Co too low in energy beside many of their compounds, so one that has been made can seem unstable, most of all where that element is among its competing phases.", "r²SCAN can give a metal moments that are too large, or that the real one lacks, and can choose the wrong order."], "caution": "The crystal's structure or ground state is in some doubt; see the notes after the results.", "structure": {"cell": {"a": 4.757, "b": 3.006, "c": 5.565, "beta": 90.17}, "sites": [["Fe", "1a", 0, 0, 0], ["Ni", "1h", 0.5, 0.5, 0.5], ["P", "2m", 0.175, 0, 0.3687], ["P", "2n", 0.3187, 0.5, 0.876]], "relaxed_in": "r²SCAN", "starting_structure": "a calculated one from the Open Quantum Materials Database"}, "values": {"filled_shells": {"Fe 3d": {"electrons_per_atom": 7.0, "centre_eV": -2.34, "lower_mark_eV": -4.9, "upper_mark_eV": -1.0}, "Ni 3d": {"electrons_per_atom": 8.7, "centre_eV": -3.33, "lower_mark_eV": -5.1, "upper_mark_eV": -2.0}, "P 3p": {"electrons_per_atom": 3.5, "centre_eV": -4.36, "lower_mark_eV": -9.0, "upper_mark_eV": -1.5}}, "states_at_the_fermi_level_per_eV_per_atom": 0.14, "mean_states_per_eV_per_atom_in_ranges_from_the_fermi_level": {"−1.5 to 0 eV": 0.44, "−0.3 to 0 eV": 0.15, "0 to 0.3 eV": 0.14, "0 to 1.5 eV": 0.39}, "shares_at_the_fermi_level_percent": {"P 3p": 54, "Fe 3d": 27, "Ni 3d": 11, "the rest": 8}, "states_at_the_fermi_level_per_eV_per_atom_of_its_element": {"Fe 3d": 0.23, "Ni 3d": 0.094, "P 3p": 0.11}}, "ground_state": {"method": "r²SCAN", "program": "our DFT code", "energy_above_hull_meV_per_atom": 15, "magnetic_order": "antiferromagnetic", "kind_of_order_is_decided_in_this_method": false}, "notes_on_the_results": {"notes": ["Within 1.5 eV of the Fermi level the density of states, per eV and atom and averaged over about 0.1 eV, is highest (0.82) at the lower end of that range. Within 1.5 eV of the Fermi level it is lowest (0.14) at +0.15 eV.", "The remaining notes are on the crystal's structure and ground state.", "The magnetic order is undecided, since the lowest states are too close to rank with confidence."]}, "run_times": {"this_property": ["Our DFT code, r²SCAN single point with density of states (12 atoms, 384 k-points, 1,848-point k-mesh for the density of states, spin-polarised): 42 s on 16 vCPUs (AMD EPYC)."]}}